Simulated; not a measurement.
{"formula": "Sr2Zn4Ge3Bi", "space_group": "P-4m2", "property": "plasma frequency and Fermi velocity", "method": {"name": "r²SCAN", "program": "The DFT code and BoltzTraP2 26.3.1", "known_error": "In our tests on 28 metals, its plasma frequencies missed the measured ones by 13% in the median and were mostly too high, most of all in the magnets Fe and FeSn, at 1.7 and 2.6 times the measured."}, "notes": ["BoltzTraP2 interpolated the bands from 594 irreducible k-points. The sums over the Fermi surface are at 300 K, without spin–orbit coupling. The plasma frequency is Drude's, unscreened. All electrons are taken to have one mean free path λ, which isn't calculated. Correlations that make electrons heavier are left out."], "structure": {"cell": {"a": 4.549, "c": 10.653}, "sites": [["Sr", "2g", 0, 0.5, 0.2352], ["Zn", "1a", 0, 0, 0], ["Zn", "1b", 0.5, 0.5, 0], ["Zn", "2g", 0, 0.5, 0.6462], ["Ge", "1c", 0.5, 0.5, 0.5], ["Ge", "2g", 0, 0.5, 0.8751], ["Bi", "1d", 0, 0, 0.5]], "relaxed_in": "r²SCAN", "starting_structure": "a calculated one from the Alexandria database"}, "values": {"plasma_frequency_eV": 4.92, "rms_fermi_velocity_1e5_m_per_s": 10.6, "resistivity_times_mean_free_path_1e-16_ohm_m2": 23.8, "lowest_plasma_frequency_eV": 1.09, "highest_plasma_frequency_eV": 5.98, "resistivity_times_mean_free_path_along_best_axis_1e-16_ohm_m2": 16.3, "resistivity_times_mean_free_path_along_worst_axis_1e-16_ohm_m2": 256}, "ground_state": {"method": "r²SCAN", "program": "dft", "energy_above_hull_meV_per_atom": 70, "magnetic_order": "none"}, "notes_on_the_results": {"notes": ["The plasma frequency is 5.98 eV in the ab plane and 1.09 along c, with a root mean square of 4.92. On their own k-mesh, these sums have 0.18 states per eV and atom at the Fermi level.", "The resistivity times λ is 16.3 × 10⁻¹⁶ Ω m² in the ab plane and 256 along c, with a harmonic mean of 23.8."]}, "run_times": {"this_property": ["r²SCAN single point with band energies (10 atoms, 196 k-points, bands at 40 k-points): 32 s on 4 vCPUs (AMD EPYC).", "r²SCAN single point with band energies, 6 runs (10 atoms, 196 k-points): from 15 s (bands at 105 k-points) to 38 s (bands at 320 k-points) on 16 vCPUs (AMD EPYC), summing to 2.8 min.", "BoltzTraP2, band interpolation and Boltzmann transport, 4 runs (10 atoms, 4 bands): from 4 s (228 irreducible k-points) to 7 s (594 irreducible k-points) on 4 vCPUs (AMD EPYC), summing to 21 s.", "Together these used 48 vCPU-minutes."]}}